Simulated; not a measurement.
{"formula": "C3H6LiO7P", "space_group": "P-1", "property": "effective masses", "method": {"name": "r²SCAN+rVV10 without spin–orbit coupling or phonons, as the bare bands' conductivity masses, averaged over each edge's carriers at 300 K", "program": "The DFT code and BoltzTraP2 26.3.1"}, "notes": ["A carrier's mass is the harmonic mean over directions.", "The distance to the next band is the least at one k-point, among the states within 0.1 eV of the edge.", "A density-of-states mass gives the effective density of states at 300 K, and can lie under the conductivity mass where a band isn't parabolic.", "Values are capped at 50 mₑ. A heavier mass is only rough, and the interpolation's noise can make it far too light.", "Coordinates of k are in the reciprocal axes of the conventional cell.", "The remaining notes are on the crystal's structure and ground state.", "The gap in r²SCAN+rVV10 is typically 20 to 30% too narrow, by our tests."], "caution": "Some of these results are doubtful; see the notes after them.", "structure": {"cell": {"a": 5.178, "b": 5.524, "c": 11.617, "alpha": 95.1, "beta": 90.42, "gamma": 94.99}, "sites": [["Li", "2i", 0.0142, 0.1772, 0.4304], ["H", "2i", 0.0054, 0.9025, 0.8929], ["H", "2i", 0.2663, 0.0656, 0.2077], ["H", "2i", 0.2588, 0.7154, 0.74], ["H", "2i", 0.4028, 0.071, 0.6802], ["H", "2i", 0.4428, 0.6988, 0.6339], ["H", "2i", 0.493, 0.2937, 0.0078], ["C", "2i", -0.0026, 0.2464, 0.8332], ["C", "2i", 0.0946, 0.9847, 0.1606], ["C", "2i", 0.228, 0.358, 0.9009], ["P", "2i", 0.2662, 0.6612, 0.3514], ["O", "2i", 0.103, 0.588, 0.2308], ["O", "2i", 0.1412, 0.8593, 0.4205], ["O", "2i", 0.2778, 0.4206, 0.4], ["O", "2i", 0.292, 0.5796, 0.9042], ["O", "2i", 0.298, 0.7871, 0.6679], ["O", "2i", 0.3496, 0.2056, 0.9563], ["O", "2i", 0.4544, 0.2511, 0.6873]], "relaxed_in": "r²SCAN+rVV10", "starting_structure": "a measured one from the Crystallography Open Database"}, "values": {"electron_mass_mₑ": 3.4, "electron_masses_by_direction_mₑ": {"at 21° from [110]": 1.4, "at 17° from [1−10]": 5.7, "normal to the ab plane": "over 50"}, "electron_density_of_states_mass_mₑ": 4.3, "effective_density_of_conduction_states_at_300_K_per_cm3": 2.3e+20, "conduction_bottom_at": "zone-boundary point k = (0.5, 0, 0)", "distance_to_the_next_conduction_band_eV": 0.35, "hole_mass_mₑ": 22, "hole_masses_by_direction_mₑ": {"at 16° from [1−10]": 12, "at 20° from [110]": 27, "at 4° from the normal to the ab plane": "over 50"}, "hole_density_of_states_mass_mₑ": 17, "effective_density_of_valence_states_at_300_K_per_cm3": 1.8e+21, "valence_top_at": "zone-boundary point k = (0.5, −0.5, 0.5)", "distance_to_the_next_valence_band_eV": 0.01}, "ground_state": {"method": "r²SCAN+rVV10", "program": "dft", "energy_above_hull_meV_per_atom": 126, "magnetic_order": "none"}, "notes_on_the_results": {"notes": ["Electrons, whose edge lies at the zone-boundary point k = (0.5, 0, 0): 1.42 mₑ at 21° from [110], 5.66 at 17° from [1−10] and 260 normal to the ab plane, with a harmonic mean of 3.39. Their density-of-states mass, with all bands and valleys, is 4.34 mₑ. At the edge's own wavevector, the next band lies 0.48 eV higher. Among the states within 0.1 eV of the edge, that vertical distance falls to about 0.35 eV.", "Holes, whose edge lies at the zone-boundary point k = (0.5, −0.5, 0.5): 11.9 mₑ at 16° from [1−10], 27.1 at 20° from [110] and 70 at 4° from the normal to the ab plane, with a harmonic mean of 22.2. Their density-of-states mass, with all bands and valleys, is 17.0 mₑ. At the edge's own wavevector, the next band lies 0.06 eV lower. Among the states within 0.1 eV of the edge, that vertical distance falls to about 0.01 eV."], "on_the_method": {"known_error": "We have no test on bands as narrow as its electrons' and holes', whose masses depend strongly on the functional, and whose real carriers often hop as small polarons."}}, "run_times": {"this_property": ["r²SCAN+rVV10 single point with band energies, 5 runs (36 atoms, 32 k-points): from 6 s (bands at 1 k-point) to 25 s (bands at 320 k-points) on 16 vCPUs (AMD EPYC), summing to 86 s.", "BoltzTraP2, band interpolation and Boltzmann transport (36 atoms, 4 bands, 350 irreducible k-points): 3 s on 4 vCPUs (Intel Xeon).", "Together these used 23 vCPU-minutes."]}}